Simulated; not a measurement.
{"formula": "Y2RuIr3Ge4", "space_group": "P-4m2", "property": "optical response and colour of a metal", "method": {"name": "r²SCAN", "program": "dft", "known_error": "In our tests on 21 metals, its reflectance near 633 nm missed the measured one by 4 percentage points in the median, but by 19 to 28 in copper, TiN and AuAl₂, and in an earlier test by 38 in VN."}, "notes": ["The spectrum is that of independent particles, without local fields or spin–orbit coupling. The free electrons' damping isn't calculated, but taken as 0.1 eV. The transitions between bands are smeared by 0.1 eV, and their lifetimes, which would smooth peaks and dips, are left out.", "A reflectance is a flat surface's at normal incidence, and the colour is that of its mirror reflection in daylight. They and ε are means over polarisations. The film is free-standing and has that mean ε, and the sunlight is AM1.5G. The sphere is far smaller than the wavelength, and a value for a range is a mean over photon energy.", "The lowest plasmon is taken as the first energy at which ε₁ rises through zero with an ε₂ under 2, or under 5 if that zero is sharp. The strongest peak of energy loss can lie far higher. Over 8 eV ε₁ often grazes zero, so the plasmon can be many eV wide, and another zero could have counted. Its energy hasn't been tested against measurement."], "values": {"unscreened_plasma_energy_of_free_electrons_eV": 4.06, "least_unscreened_plasma_energy_over_polarisations_eV": 2.21, "polarisation_of_plasmon_and_onset": "across c", "lowest_plasmon_eV": 18.98, "interband_onset_eV": null, "reflectance_percent": {"450 nm": 46, "550 nm": 48, "633 nm": 51, "650 nm": 52}, "permittivity_at_633_nm": {"ε1": 0.34, "ε2": 17}, "interband_ε2": {"0.5 eV": 64, "0.75 eV": 34, "1 eV": 32, "1.25 eV": 27, "1.5 eV": 17, "2 eV": 16, "3 eV": 11, "5 eV": 8.5}, "colour_CIELAB": {"L*": 76, "a*": 0, "b*": 2, "C*": 2}, "sunlight_absorbed_by_an_opaque_piece_percent": 44, "daylight_through_a_10_nm_film_percent": 28, "width_of_hyperbolic_range_eV": 0.0, "absorption_of_a_small_sphere_in_water_um2_per_um3": {"400 to 700 nm": 18, "700 to 1350 nm": 6.5}, "mean_interband_ε2_from_800_to_2500_nm": 32}, "structure": {"cell": {"a": 4.247, "c": 9.834}, "sites": [["Y", "2g", 0, 0.5, 0.2489], ["Ru", "1a", 0, 0, 0], ["Ir", "1b", 0.5, 0.5, 0], ["Ir", "2g", 0, 0.5, 0.6278], ["Ge", "1c", 0.5, 0.5, 0.5], ["Ge", "1d", 0, 0, 0.5], ["Ge", "2g", 0, 0.5, 0.8736]], "relaxed_in": "r²SCAN", "starting_structure": "a calculated one from the Alexandria database"}, "ground_state": {"method": "r²SCAN", "program": "dft", "energy_above_hull_meV_per_atom": 35, "magnetic_order": "none"}, "notes_on_the_results": {"notes": ["The free electrons' plasma energy is 4.06 eV (4.7 across c and 2.2 along c). The plasmon is given for light polarised across c, where the crystal conducts best. That polarisation's ε₁ first rises through zero at 1.43 eV, but with an ε₂ of 15 that is too damped to count as a plasmon. The lowest zero that is sharp, or has little loss, is the plasmon at 18.98 eV.", "For light polarised across c, the ε₂ of the transitions between bands is already over 1 at 0.3 eV, the lowest energy that is looked at, so no onset is given. A clear window, in which it stays under 1 just above the plasmon, is looked for only where the plasmon lies under 5 eV.", "At 633 nm, by axis, ε is 2.3 + 17i across c and −3.5 + 15i along c. Depending on the polarisation, it reflects 49% across c and 54% along c, a contrast of 5 points.", "The absorption of a small sphere of it in water has no strong, clear peak between 0.5 and 5 eV, but rises to 46 μm² per μm³ by 5 eV. The sphere's plasmon needs ε₁ near −3.5 and a small ε₂.", "From 1.43 eV to 2.15 eV, ε₁ is negative for one polarisation and positive for another, and that is the widest of several such stretches. But to count as hyperbolic it has to be larger in size than ε₂ in both, and no such range is 0.05 eV wide. Within that stretch it comes nearest at 1.56 eV, where ε is 3.9 + 17i across c and −7.6 + 20i along c."]}, "run_times": {"this_property": ["r²SCAN single point with independent-particle optics (10 atoms, 300 k-points, 75-point k-mesh for the optics, 159 bands, k·p interpolation between the k-points): 78 s on 4 vCPUs (AMD EPYC)."]}}